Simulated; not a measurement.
{"formula": "NaScP2S6", "space_group": "Fdd2", "property": "band gap under pressure", "method": {"name": "r²SCAN, from cells of slightly less and more volume with the shape and atoms relaxed, at 0 K", "program": "dft", "known_error": "In our tests of r²SCAN on nine mostly stiff crystals without moments, the gap's dE/d ln V was on average 1.0 eV from the measured one and its dE/dP 7 meV per GPa, though a soft crystal's error per GPa can be many times that."}, "notes": ["The remaining notes are on the crystal's structure and ground state.", "The gap in r²SCAN is typically 20 to 30% too narrow, by our tests."], "caution": "Some of these results are doubtful; see the notes after them.", "values": {"gap_slope_with_pressure_meV_per_GPa": -72.2, "gap_slope_with_log_volume_eV": 1.04, "least_direct_gap_slope_with_log_volume_eV": 0.16, "hydrostatic_bulk_modulus_GPa": 14.3}, "structure": {"cell": {"a": 8.277, "b": 11.262, "c": 21.775}, "sites": [["Na", "8a", 0, 0, 0], ["Sc", "8a", 0, 0, 0.3351], ["P", "16b", 0.1093, 0.4421, 0.6731], ["S", "16b", -0.0024, 0.2712, 0.8489], ["S", "16b", 0.0259, 0.2356, 0.5026], ["S", "16b", 0.0258, 0.2733, 0.667]], "relaxed_in": "r²SCAN", "starting_structure": "a calculated one from the Open Quantum Materials Database"}, "ground_state": {"method": "r²SCAN", "program": "dft", "energy_above_hull_meV_per_atom": 0, "band_gap_eV": 2.99, "magnetic_order": "none"}, "notes_on_the_results": {"notes": ["With 2% less and more volume (steps of 0.02 in ln V), and the shape and atoms relaxed, the pressure changes by +0.30 and −0.27 GPa, which is a bulk modulus of 14.3 GPa. Each 1% of volume changes a by 0.75%, b by 0.20% and c by 0.05%.", "The r²SCAN gap changes by −22 meV when squeezed and by +19 meV when stretched, so dE/d ln V is 1.04 eV and dE/dP is −72.2 meV per GPa.", "The least direct gap changes by −3 meV when squeezed and by +3 meV when stretched, so its dE/d ln V is 0.16 eV and its dE/dP is −11.1 meV per GPa.", "A slope of under 1 eV in the volume is within the method's error, so even its sign is unsure."]}, "run_times": {"this_property": ["r²SCAN relaxation in a fixed cell, 6 runs (20 atoms, 96 k-points): from 29 s (3 steps) to 60 s (6 steps) on 16 vCPUs (AMD EPYC), summing to 4.0 min.", "r²SCAN single point with band energies, 3 runs (20 atoms, 24 k-points, bands at 24 k-points): 12 to 13 s each on 16 vCPUs (AMD EPYC), summing to 37 s.", "Together these used 75 vCPU-minutes."]}}